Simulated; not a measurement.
{"material": "amorphous SiO₂/largely crystalline HfO₂ with an oxide layer of 75% Mo and 25% Pa", "family": "dipole layers between amorphous silica and largely crystalline hafnia", "design": {"dopant": "Pa", "codopant": "Mo", "share": 75}, "added_cations_1e14_per_cm2": {"Mo": 5.44, "Pa": 1.81}, "method": "Learned potentials made this structure. NEP89 quenched the two films, and PET-MAD relaxed them, and then, with every mass set to 25 u, melted the middle of the stack at 5000 K, held it at 3200 K for 4.5 ps, cooled it to 1400 K in 9 ps and then to 100 K, and relaxed it. r²SCAN at 500 eV (PAW, Γ point, dipole correction) then relaxed it for up to 12 steps, towards 0.12 eV/Å. Atoms tagged 0 stayed where the potentials put them, and those tagged 2 moved as one body. The undoped stacks' and crystalline oxides' values were calculated beforehand in the DFT code, with the same PAW files. A threshold shift is the vacuum step of a blank, which is the same stack with a layer of HfO₂, less this stack's.", "check_against_measurements": "This method missed its check: for six elements, differences between mean shifts were 0.32 V off, where 0.25 was allowed and predicting no change gives 0.44. That supports a large change's direction, and not its size. The other quantities are unchecked. No measured shift was compared for Mo. No measured shift was compared for Pa.", "limits": "There is no silicon channel, gate metal or fixed charge, and the layer was put at the interface by hand. The potentials have no explicit long-range electrostatics. PET-MAD's energies favour large dipoles more than r²SCAN's do, so it probably exaggerates differences between layers. The slab's free faces can set its gap. The melt's height is fixed by an assumed volume for each oxide, which the added thickness mostly repeats.", "note": "This is one small glass. Its step scatters from glass to glass by 0.6 to 1.2 V, depending on the layer, so only the mean of many is a prediction. A state's shares are as the DFT code divides it among the atoms, and another division would give other shares.", "zero_of_the_shifts": "The blank only adds HfO₂ to HfO₂, which should shift nothing, yet its vacuum step lies 0.26 ± 0.05 V from that of the stack with no layer, for an unknown cause. So the zero of these shifts is unsure by about that much, and those from the blank were mostly more negative than the measured ones. This layer's mean shift is negative from the blank and positive from the stack with no layer, so the calculation doesn't show which way it moves a threshold.", "threshold_shift_of_all_cells_V": {"mean": -0.238, "standard_error": 0.08, "cells": 124, "mean_from_the_stack_with_no_layer": 0.026}, "r2SCAN": {"vacuum_step_hafnia_less_silica_eV": -1.942, "slab_gap_eV": 2.146, "highest_filled_state_shares": {"O": 0.94, "Si": 0.01, "Hf": 0.03, "Mo": 0.01, "Pa": 0.02}, "lowest_empty_state_shares": {"O": 0.37, "Si": 0.0, "Hf": 0.04, "Mo": 0.59, "Pa": 0.0}, "threshold_shift_V": 0.246, "largest_force_left_eV_per_angstrom": 0.094, "dopants": {"Mo": {"effective_coordination_number": 4.13, "oxygen_bond_angstrom": 1.803, "share_of_its_oxygens_on_Si": 0.0, "share_of_its_oxygens_on_Hf": 0.69}, "Pa": {"effective_coordination_number": 5.21, "oxygen_bond_angstrom": 2.161, "share_of_its_oxygens_on_Si": 0.36, "share_of_its_oxygens_on_Hf": 0.36}}, "Si_O_Si_bridges": 46, "oxygens_on_one_Si": 4, "O_O_bonds": 0}, "structure_from_the_learned_potentials": {"cell_angstrom": [10.5, 10.5, 31.0], "elements": "O O O O O Si Si O O O O O O O Si O O Si O O O Si Si Si Si O O Si O O O Si O Si O O O O O O O Si O O O Si O Si O O Si Si O O Si O Si O O Si Si O O O Si O Si O O Si O Si O O O O Hf Hf O Hf Hf O O O O O O O O Hf O O Hf Hf O Hf O Hf Hf O O O Hf O Hf Hf O Hf O Hf O O O O Hf O Hf Hf O Hf O Hf O Hf O O O O O O O O O O O O O O O Hf Hf Hf O O O Mo Mo O O O O Mo O O Mo O O O O Pa O Mo O O O O O Mo O Pa O O O O O", "tags": "0001000011000001111000010111010011111001001001101011111011010011100111102112122122111112222121222111112112221121221212221112111222121122212121121111111111111111111111111111111", "positions_angstrom": [[8.595, 2.858, 5.438], [7.49, 2.323, 7.748], [4.572, 2.184, 8.033], [4.256, 6.643, 12.288], [8.938, 7.068, 8.69], [7.246, 3.088, 6.339], [4.482, 1.883, 6.443], [7.182, 4.684, 6.622], [7.833, 2.992, 11.909], [4.594, 0.224, 9.772], [0.291, 10.341, 8.103], [3.583, 8.041, 5.986], [9.866, 8.601, 6.396], [5.073, 6.066, 6.55], [10.054, 2.414, 6.04], [9.976, 4.511, 11.81], [1.869, 5.495, 12.286], [4.56, 1.84, 9.617], [3.214, 2.325, 10.439], [5.875, 2.416, 5.759], [7.478, 7.368, 6.588], [3.532, 6.531, 6.59], [8.811, 2.454, 8.67], [4.222, 8.245, 12.236], [6.568, 6.095, 7.125], [8.763, 3.765, 9.567], [1.979, 0.108, 10.166], [2.122, 1.367, 11.206], [2.935, 6.519, 8.111], [3.426, 5.074, 10.234], [10.207, 0.818, 5.702], [3.209, 9.513, 6.574], [4.115, 4.11, 12.736], [9.996, 8.654, 11.834], [0.769, 9.31, 12.557], [2.84, 0.666, 12.529], [9.017, 1.153, 9.583], [2.65, 5.409, 5.776], [6.499, 6.269, 8.746], [5.896, 2.39, 10.333], [4.184, 0.282, 6.198], [2.167, 3.931, 6.318], [0.947, 5.626, 9.814], [8.343, 9.506, 8.215], [10.048, 2.59, 7.65], [7.668, 6.793, 9.74], [5.66, 1.74, 12.902], [9.527, 10.202, 9.112], [7.839, 5.679, 10.915], [0.786, 3.398, 5.614], [3.448, 5.288, 11.876], [2.027, 9.962, 13.335], [9.908, 9.316, 10.373], [3.541, 8.582, 10.783], [0.539, 5.69, 11.398], [2.064, 4.099, 7.952], [3.292, 9.76, 9.709], [3.246, 8.862, 13.442], [1.741, 9.798, 5.978], [8.542, 4.216, 11.092], [8.673, 8.107, 7.42], [3.147, 9.31, 8.176], [10.285, 7.08, 11.694], [5.704, 8.887, 12.368], [7.144, 9.205, 11.697], [3.262, 2.797, 5.913], [2.335, 5.307, 9.023], [7.214, 8.193, 10.417], [7.203, 0.304, 11.399], [6.673, 1.832, 11.659], [8.53, 8.88, 12.537], [0.245, 10.005, 6.512], [3.919, 2.749, 25.495], [6.2, 2.818, 17.894], [8.262, 1.143, 17.182], [1.478, 2.748, 25.556], [1.059, 9.951, 20.292], [2.627, 4.498, 25.13], [9.127, 7.997, 23.541], [1.678, 0.654, 16.71], [0.039, 6.247, 24.031], [9.168, 9.753, 25.492], [1.87, 1.375, 20.721], [10.175, 3.301, 21.265], [7.334, 1.251, 20.654], [7.738, 9.235, 21.5], [0.198, 9.829, 17.011], [9.167, 2.752, 25.494], [6.726, 2.75, 25.549], [2.626, 0.997, 25.129], [6.407, 1.0, 23.73], [1.432, 4.563, 16.59], [7.873, 4.499, 25.123], [3.826, 4.666, 21.394], [1.478, 9.746, 25.554], [0.04, 2.749, 24.025], [9.13, 1.006, 23.538], [5.933, 2.74, 19.869], [3.674, 0.874, 21.466], [3.922, 3.283, 16.223], [8.177, 9.283, 16.176], [1.922, 4.204, 19.87], [2.626, 7.996, 25.131], [10.196, 0.726, 19.32], [9.138, 9.932, 18.077], [5.288, 6.25, 24.021], [6.403, 4.5, 23.732], [7.874, 7.999, 25.123], [4.952, 0.862, 19.91], [3.042, 4.207, 17.823], [3.879, 1.0, 23.544], [6.198, 3.599, 14.978], [6.727, 6.25, 25.547], [3.92, 9.752, 25.501], [3.173, 8.207, 18.308], [3.878, 8.004, 23.544], [3.544, 7.873, 21.473], [7.876, 1.0, 25.121], [1.155, 0.999, 23.74], [0.042, 9.747, 24.025], [2.268, 10.015, 18.531], [0.592, 2.601, 19.546], [7.219, 3.974, 20.656], [5.289, 2.749, 24.022], [2.927, 8.407, 16.22], [9.63, 8.597, 19.649], [4.715, 2.752, 21.8], [1.153, 4.5, 23.744], [1.48, 6.247, 25.562], [3.922, 6.25, 25.498], [2.061, 2.318, 18.033], [6.727, 9.75, 25.549], [1.804, 8.009, 20.02], [2.584, 9.685, 21.696], [9.124, 4.505, 23.539], [3.876, 4.504, 23.541], [9.168, 6.249, 25.503], [2.458, 6.231, 18.345], [1.155, 7.994, 23.742], [1.125, 6.068, 19.933], [5.288, 9.75, 24.026], [8.834, 4.751, 21.331], [10.459, 6.495, 21.954], [6.404, 8.001, 23.732], [7.86, 6.732, 21.609], [4.438, 9.34, 15.839], [9.216, 7.822, 21.331], [4.94, 6.208, 21.876], [4.477, 8.084, 19.795], [9.596, 5.977, 19.863], [0.761, 1.97, 11.799], [6.58, 10.171, 20.537], [6.037, 0.504, 15.397], [4.961, 5.354, 17.192], [7.774, 0.403, 15.633], [1.311, 0.171, 14.59], [10.359, 9.362, 21.89], [9.976, 3.708, 18.246], [3.54, 0.553, 15.656], [4.254, 2.571, 14.264], [4.432, 4.079, 19.539], [10.141, 4.653, 16.63], [2.44, 6.115, 21.517], [5.506, 8.376, 14.946], [2.102, 2.95, 14.122], [5.137, 9.767, 21.86], [9.974, 6.318, 16.882], [6.194, 4.178, 16.674], [7.091, 9.609, 18.965], [0.196, 2.297, 14.0], [0.31, 1.969, 16.029], [8.715, 1.054, 14.248], [7.79, 4.815, 16.858], [4.935, 9.216, 17.521], [9.713, 4.152, 14.926]]}, "structure_after_r2SCAN": {"cell_angstrom": [10.5, 10.5, 31.0], "elements": "O O O O O Si Si O O O O O O O Si O O Si O O O Si Si Si Si O O Si O O O Si O Si O O O O O O O Si O O O Si O Si O O Si Si O O Si O Si O O Si Si O O O Si O Si O O Si O Si O O O O Hf Hf O Hf Hf O O O O O O O O Hf O O Hf Hf O Hf O Hf Hf O O O Hf O Hf Hf O Hf O Hf O O O O Hf O Hf Hf O Hf O Hf O Hf O O O O O O O O O O O O O O O Hf Hf Hf O O O Mo Mo O O O O Mo O O Mo O O O O Pa O Mo O O O O O Mo O Pa O O O O O", "tags": "0001000011000001111000010111010011111001001001101011111011010011100111102112122122111112222121222111112112221121221212221112111222121122212121121111111111111111111111111111111", "positions_angstrom": [[8.595, 2.858, 5.438], [7.49, 2.323, 7.748], [4.572, 2.184, 8.033], [4.299, 6.671, 12.219], [8.938, 7.068, 8.69], [7.246, 3.088, 6.339], [4.482, 1.883, 6.443], [7.182, 4.684, 6.622], [7.897, 3.008, 11.877], [4.629, 0.211, 9.772], [0.291, 10.341, 8.103], [3.583, 8.041, 5.986], [9.866, 8.601, 6.396], [5.073, 6.066, 6.55], [10.054, 2.414, 6.04], [10.022, 4.547, 11.812], [1.94, 5.448, 12.286], [4.639, 1.826, 9.6], [3.338, 2.371, 10.443], [5.875, 2.416, 5.759], [7.478, 7.368, 6.588], [3.532, 6.531, 6.59], [8.811, 2.454, 8.67], [4.222, 8.27, 12.156], [6.568, 6.095, 7.125], [8.807, 3.778, 9.556], [2.002, 0.211, 10.106], [2.237, 1.42, 11.178], [2.935, 6.519, 8.111], [3.452, 5.066, 10.205], [10.207, 0.818, 5.702], [3.209, 9.513, 6.574], [4.271, 4.159, 12.687], [10.034, 8.692, 11.858], [0.766, 9.422, 12.598], [2.944, 0.643, 12.446], [9.036, 1.16, 9.59], [2.65, 5.409, 5.776], [6.499, 6.269, 8.746], [6.004, 2.357, 10.276], [4.184, 0.282, 6.198], [2.167, 3.931, 6.318], [0.968, 5.66, 9.831], [8.343, 9.506, 8.215], [10.048, 2.59, 7.65], [7.675, 6.792, 9.729], [5.775, 1.752, 12.869], [9.527, 10.202, 9.112], [7.882, 5.695, 10.912], [0.786, 3.398, 5.614], [3.518, 5.296, 11.831], [2.113, 9.996, 13.294], [9.929, 9.321, 10.38], [3.466, 8.599, 10.748], [0.6, 5.719, 11.421], [2.064, 4.099, 7.952], [3.288, 9.799, 9.686], [3.283, 8.849, 13.399], [1.741, 9.798, 5.978], [8.599, 4.242, 11.076], [8.673, 8.107, 7.42], [3.147, 9.31, 8.176], [10.408, 7.129, 11.763], [5.687, 8.947, 12.252], [7.176, 9.205, 11.671], [3.262, 2.797, 5.913], [2.335, 5.307, 9.023], [7.246, 8.196, 10.402], [7.302, 0.303, 11.395], [6.776, 1.829, 11.609], [8.546, 8.867, 12.54], [0.245, 10.005, 6.512], [4.392, 2.926, 25.382], [6.731, 3.039, 17.795], [8.651, 1.263, 17.131], [1.95, 2.926, 25.442], [1.548, 10.133, 20.181], [3.099, 4.675, 25.016], [9.6, 8.175, 23.428], [2.044, 0.816, 16.647], [0.511, 6.424, 23.918], [9.64, 9.93, 25.378], [2.348, 1.55, 20.621], [10.65, 3.453, 21.228], [7.824, 1.362, 20.454], [8.185, 9.365, 21.372], [0.643, 9.916, 16.981], [9.64, 2.93, 25.38], [7.198, 2.927, 25.435], [3.098, 1.175, 25.016], [6.879, 1.178, 23.617], [1.888, 4.711, 16.55], [8.345, 4.677, 25.009], [4.304, 4.837, 21.289], [1.95, 9.924, 25.441], [0.513, 2.927, 23.912], [9.602, 1.183, 23.424], [6.43, 2.881, 19.748], [4.158, 1.047, 21.355], [4.416, 3.386, 16.267], [8.584, 9.42, 16.096], [2.368, 4.368, 19.793], [3.099, 8.174, 25.018], [10.653, 0.875, 19.22], [9.561, 10.055, 17.985], [5.761, 6.428, 23.908], [6.875, 4.678, 23.618], [8.346, 8.176, 25.01], [5.419, 1.021, 19.784], [3.497, 4.356, 17.788], [4.352, 1.178, 23.43], [6.522, 3.798, 14.854], [7.199, 6.428, 25.433], [4.392, 9.93, 25.387], [3.634, 8.368, 18.208], [4.35, 8.181, 23.431], [4.019, 8.05, 21.368], [8.348, 1.178, 25.007], [1.627, 1.176, 23.626], [0.514, 9.925, 23.911], [2.737, 10.191, 18.428], [1.019, 2.75, 19.488], [7.695, 4.1, 20.587], [5.761, 2.927, 23.909], [3.339, 8.526, 16.146], [10.019, 8.7, 19.528], [5.208, 2.915, 21.696], [1.625, 4.678, 23.63], [1.952, 6.425, 25.448], [4.395, 6.428, 25.384], [2.455, 2.477, 17.961], [7.2, 9.928, 25.436], [2.265, 8.185, 19.9], [3.056, 9.862, 21.584], [9.596, 4.683, 23.425], [4.348, 4.681, 23.428], [9.64, 6.426, 25.389], [2.967, 6.383, 18.287], [1.627, 8.171, 23.629], [1.59, 6.245, 19.846], [5.761, 9.928, 23.912], [9.296, 4.906, 21.251], [10.959, 6.692, 21.843], [6.877, 8.178, 23.619], [8.335, 6.864, 21.554], [4.801, 9.516, 15.734], [9.67, 7.975, 21.217], [5.418, 6.378, 21.757], [4.955, 8.303, 19.698], [10.061, 6.109, 19.794], [0.941, 2.105, 11.838], [7.024, 10.295, 20.388], [6.368, 0.691, 15.405], [5.417, 5.563, 17.094], [8.109, 0.533, 15.598], [1.527, 0.289, 14.57], [10.817, 9.507, 21.753], [10.395, 3.884, 18.204], [3.856, 0.702, 15.541], [4.562, 2.729, 14.275], [4.901, 4.208, 19.446], [10.607, 4.832, 16.606], [2.928, 6.294, 21.403], [5.864, 8.61, 14.781], [2.44, 2.95, 14.2], [5.604, 9.943, 21.757], [10.468, 6.487, 16.928], [6.626, 4.383, 16.556], [7.525, 9.675, 18.839], [0.481, 2.439, 14.008], [0.61, 2.121, 16.023], [9.018, 1.225, 14.219], [8.22, 5.032, 16.688], [5.365, 9.379, 17.392], [10.197, 4.362, 14.882]]}, "run_times": ["melt and quench of 2 cells with the learned potential PET-MAD, 64 runs (175 atoms): 2,319 to 5,600 s each on 4 vCPUs (AMD EPYC, Intel Xeon).", "r²SCAN relaxation, 127 runs (175 atoms): 278 to 2,631 s each on 16 vCPUs (AMD EPYC, Intel Xeon).", "HSE06 single point, 4 runs (175 atoms): 526 to 1,227 s each on 16 vCPUs (AMD EPYC, Intel Xeon)."]}